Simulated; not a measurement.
{"material": "amorphous SiO₂/largely crystalline HfO₂ with an oxide layer of 50% Lu and 50% V", "family": "dipole layers between amorphous silica and largely crystalline hafnia", "design": {"dopant": "V", "codopant": "Lu", "share": 50}, "added_cations_1e14_per_cm2": {"Lu": 3.63, "V": 3.63}, "method": "Learned potentials made this structure. NEP89 quenched the two films, and PET-MAD relaxed them, and then, with every mass set to 25 u, melted the middle of the stack at 5000 K, held it at 3200 K for 4.5 ps, cooled it to 1400 K in 9 ps and then to 100 K, and relaxed it. r²SCAN at 500 eV (PAW, Γ point, dipole correction) then relaxed it for up to 12 steps, towards 0.12 eV/Å. Atoms tagged 0 stayed where the potentials put them, and those tagged 2 moved as one body. The undoped stacks' and crystalline oxides' values were calculated beforehand in the DFT code, with the same PAW files. A threshold shift is the vacuum step of a blank, which is the same stack with a layer of HfO₂, less this stack's.", "check_against_measurements": "This method missed its check: for six elements, differences between mean shifts were 0.32 V off, where 0.25 was allowed and predicting no change gives 0.44. That supports a large change's direction, and not its size. The other quantities are unchecked. No measured shift was compared for Lu. No measured shift was compared for V.", "limits": "There is no silicon channel, gate metal or fixed charge, and the layer was put at the interface by hand. The potentials have no explicit long-range electrostatics. PET-MAD's energies favour large dipoles more than r²SCAN's do, so it probably exaggerates differences between layers. The slab's free faces can set its gap. The melt's height is fixed by an assumed volume for each oxide, which the added thickness mostly repeats.", "note": "This is one small glass. Its step scatters from glass to glass by 0.6 to 1.2 V, depending on the layer, so only the mean of many is a prediction. A state's shares are as the DFT code divides it among the atoms, and another division would give other shares.", "zero_of_the_shifts": "The blank only adds HfO₂ to HfO₂, which should shift nothing, yet its vacuum step lies 0.26 ± 0.05 V from that of the stack with no layer, for an unknown cause. So the zero of these shifts is unsure by about that much, and those from the blank were mostly more negative than the measured ones. This layer's mean shift is negative from the blank and positive from the stack with no layer, so the calculation doesn't show which way it moves a threshold.", "threshold_shift_of_all_cells_V": {"mean": -0.132, "standard_error": 0.076, "cells": 128, "mean_from_the_stack_with_no_layer": 0.132}, "r2SCAN": {"vacuum_step_hafnia_less_silica_eV": 0.114, "slab_gap_eV": 2.058, "highest_filled_state_shares": {"O": 0.93, "Si": 0.01, "Hf": 0.02, "Lu": 0.03, "V": 0.01}, "lowest_empty_state_shares": {"O": 0.25, "Si": 0.0, "Hf": 0.03, "Lu": 0.0, "V": 0.72}, "threshold_shift_V": -1.936, "largest_force_left_eV_per_angstrom": 0.107, "dopants": {"Lu": {"effective_coordination_number": 4.83, "oxygen_bond_angstrom": 2.189, "share_of_its_oxygens_on_Si": 0.21, "share_of_its_oxygens_on_Hf": 0.63}, "V": {"effective_coordination_number": 3.97, "oxygen_bond_angstrom": 1.754, "share_of_its_oxygens_on_Si": 0.12, "share_of_its_oxygens_on_Hf": 0.59}}, "Si_O_Si_bridges": 43, "oxygens_on_one_Si": 9, "O_O_bonds": 0}, "structure_from_the_learned_potentials": {"cell_angstrom": [10.5, 10.5, 29.0], "elements": "O O Si O O O O O O Si Si Si Si O O Si O Si O O O Si Si O O Si O O Si O O O O Si O Si Si O O Si O O O O O O O O Si O O O Si O O O O Si Si Si Si O Si Si O O O O O Si O O Hf O O Hf O Hf Hf O O O Hf Hf O O Hf O Hf O Hf O O O Hf O Hf O O O O O Hf O O O O O O O O O O O O O O O O Hf O O Hf Hf O O O Hf O O Hf Hf O O O Hf O O Hf Hf O Hf Hf Hf O O Lu V O O V O Lu V O O O O O Lu O O O O O V Lu O", "tags": "110010010100100011101110111010101001111001101001011001010110000100111010212121212121211122222212111112212222111211112111111211222211222212212122111111111111111111111111", "positions_angstrom": [[9.47, 2.875, 19.397], [3.745, 6.639, 11.475], [0.344, 5.976, 5.943], [9.718, 9.804, 5.131], [2.95, 1.717, 14.243], [4.152, 6.838, 7.629], [7.251, 0.693, 5.015], [8.825, 8.61, 15.058], [0.529, 8.757, 7.25], [8.432, 10.054, 10.387], [0.458, 9.596, 8.622], [3.5, 6.407, 6.202], [2.879, 5.534, 12.308], [6.832, 5.11, 6.493], [0.654, 3.058, 7.674], [5.507, 4.121, 6.361], [7.089, 10.371, 9.481], [7.028, 7.832, 11.996], [7.852, 5.616, 8.814], [6.113, 8.684, 7.635], [2.888, 2.294, 8.731], [4.32, 2.908, 8.998], [8.319, 5.712, 10.358], [4.323, 5.068, 5.746], [0.761, 7.95, 12.043], [1.521, 9.209, 11.376], [2.449, 5.963, 13.787], [5.189, 3.599, 7.869], [1.189, 2.045, 8.8], [5.562, 2.706, 5.489], [8.624, 4.29, 10.986], [8.28, 10.356, 7.219], [9.038, 0.939, 11.002], [6.818, 10.139, 7.902], [4.544, 0.043, 5.099], [10.496, 1.43, 11.581], [4.52, 1.535, 14.257], [4.4, 8.47, 9.634], [9.541, 9.39, 9.402], [5.759, 1.071, 5.652], [3.595, 9.379, 7.25], [5.015, 0.075, 14.841], [5.003, 2.938, 10.382], [9.48, 6.137, 6.872], [5.376, 2.69, 15.128], [8.721, 3.647, 7.223], [3.735, 7.748, 5.24], [1.55, 9.158, 9.728], [0.486, 8.895, 5.616], [0.779, 2.223, 10.337], [7.098, 6.642, 10.896], [1.92, 6.02, 6.42], [4.563, 8.34, 8.054], [9.715, 6.555, 10.55], [1.916, 9.595, 5.171], [3.754, 4.162, 12.259], [0.292, 7.362, 5.046], [4.2, 8.169, 11.224], [5.1, 3.252, 12.074], [8.717, 0.44, 5.747], [3.476, 9.358, 5.621], [0.119, 4.393, 5.464], [10.071, 3.192, 6.458], [0.21, 6.432, 11.822], [9.642, 1.796, 5.746], [0.574, 0.648, 8.246], [3.072, 9.178, 11.794], [6.468, 3.865, 12.544], [4.964, 1.763, 12.698], [8.234, 5.179, 7.36], [8.061, 9.035, 11.574], [5.866, 0.78, 7.249], [6.647, 5.886, 22.458], [3.116, 5.637, 20.249], [4.899, 7.0, 22.167], [1.6, 5.68, 15.557], [6.646, 4.514, 23.93], [4.95, 4.198, 19.804], [1.4, 3.223, 23.558], [6.653, 5.647, 20.329], [3.149, 4.514, 23.929], [4.939, 5.589, 18.394], [8.399, 8.473, 23.554], [3.096, 1.64, 18.719], [1.401, 9.728, 21.971], [10.166, 5.457, 20.298], [6.445, 1.491, 18.449], [3.139, 0.364, 20.329], [3.147, 5.886, 22.455], [3.148, 9.764, 23.93], [10.148, 0.64, 22.454], [10.148, 4.516, 23.931], [3.149, 2.073, 23.985], [6.649, 7.323, 23.983], [1.383, 9.319, 19.934], [1.4, 4.478, 21.974], [10.162, 6.899, 18.286], [1.263, 2.676, 18.693], [3.135, 8.302, 20.037], [8.636, 8.429, 17.961], [8.021, 2.168, 14.606], [8.397, 4.478, 21.975], [8.399, 3.222, 23.558], [10.161, 8.224, 19.97], [10.149, 2.075, 23.982], [3.148, 7.322, 23.98], [4.899, 1.751, 22.167], [10.149, 7.326, 23.982], [3.176, 3.149, 20.14], [6.01, 8.241, 15.865], [3.12, 6.32, 16.533], [8.397, 9.728, 21.97], [6.73, 8.408, 19.959], [8.489, 0.562, 18.533], [4.856, 8.202, 18.162], [1.251, 0.18, 18.474], [8.398, 7.002, 22.166], [8.465, 5.73, 18.291], [4.773, 2.721, 18.305], [4.882, 9.428, 19.849], [10.202, 0.367, 20.324], [6.757, 3.127, 19.784], [8.455, 9.511, 19.832], [6.648, 0.637, 22.457], [2.519, 1.083, 16.731], [7.344, 7.138, 13.385], [10.148, 9.766, 23.924], [1.4, 8.473, 23.554], [4.898, 9.724, 21.973], [1.4, 1.754, 22.167], [8.302, 4.469, 19.874], [1.494, 4.373, 19.872], [4.899, 4.476, 21.972], [6.649, 2.073, 23.983], [6.649, 9.764, 23.929], [4.899, 8.47, 23.556], [7.325, 2.875, 17.097], [8.398, 1.754, 22.166], [3.148, 0.637, 22.458], [8.747, 6.752, 14.694], [1.398, 7.003, 22.165], [3.262, 6.84, 18.406], [10.148, 5.888, 22.458], [4.899, 3.222, 23.556], [7.795, 4.772, 14.984], [1.471, 8.292, 17.988], [8.772, 10.07, 16.469], [7.056, 3.2, 15.468], [0.864, 0.088, 11.892], [6.533, 0.406, 20.247], [1.92, 9.916, 16.798], [1.441, 5.406, 11.504], [1.101, 1.896, 15.022], [5.233, 9.572, 16.296], [6.68, 0.055, 16.84], [10.073, 1.536, 16.954], [9.906, 5.923, 13.194], [3.347, 9.178, 16.233], [10.336, 2.31, 12.918], [8.547, 3.774, 12.964], [1.348, 5.667, 18.339], [4.696, 0.232, 18.28], [1.199, 3.827, 15.614], [0.685, 10.035, 15.682], [5.562, 8.498, 11.985], [10.254, 1.56, 18.636], [6.626, 6.96, 18.428], [10.315, 6.542, 16.191]]}, "structure_after_r2SCAN": {"cell_angstrom": [10.5, 10.5, 29.0], "elements": "O O Si O O O O O O Si Si Si Si O O Si O Si O O O Si Si O O Si O O Si O O O O Si O Si Si O O Si O O O O O O O O Si O O O Si O O O O Si Si Si Si O Si Si O O O O O Si O O Hf O O Hf O Hf Hf O O O Hf Hf O O Hf O Hf O Hf O O O Hf O Hf O O O O O Hf O O O O O O O O O O O O O O O O Hf O O Hf Hf O O O Hf O O Hf Hf O O O Hf O O Hf Hf O Hf Hf Hf O O Lu V O O V O Lu V O O O O O Lu O O O O O V Lu O", "tags": "110010010100100011101110111010101001111001101001011001010110000100111010212121212121211122222212111112212222111211112111111211222211222212212122111111111111111111111111", "positions_angstrom": [[8.888, 3.061, 19.242], [3.737, 6.713, 11.424], [0.344, 5.976, 5.943], [9.718, 9.804, 5.131], [2.551, 2.047, 14.148], [4.152, 6.838, 7.629], [7.251, 0.693, 5.015], [8.186, 8.556, 15.13], [0.529, 8.757, 7.25], [8.442, 10.118, 10.351], [0.458, 9.596, 8.622], [3.5, 6.407, 6.202], [2.874, 5.525, 12.143], [6.832, 5.11, 6.493], [0.654, 3.058, 7.674], [5.507, 4.121, 6.361], [7.084, 10.395, 9.468], [7.045, 7.938, 11.873], [7.946, 5.593, 8.828], [6.113, 8.684, 7.635], [2.883, 2.222, 8.622], [4.339, 2.757, 8.902], [8.28, 5.898, 10.375], [4.323, 5.068, 5.746], [0.83, 8.101, 12.072], [1.576, 9.323, 11.355], [2.578, 5.754, 13.685], [5.189, 3.599, 7.869], [1.202, 2.042, 8.777], [5.562, 2.706, 5.489], [8.506, 4.527, 11.126], [8.28, 10.356, 7.219], [9.053, 1.035, 10.864], [6.818, 10.139, 7.902], [4.544, 0.043, 5.099], [10.484, 1.514, 11.512], [4.08, 1.657, 14.194], [4.428, 8.521, 9.628], [9.536, 9.393, 9.39], [5.759, 1.071, 5.652], [3.595, 9.379, 7.25], [4.451, 0.22, 14.846], [5.045, 2.563, 10.259], [9.48, 6.137, 6.872], [5.048, 2.799, 14.966], [8.721, 3.647, 7.223], [3.735, 7.748, 5.24], [1.569, 9.181, 9.71], [0.486, 8.895, 5.616], [0.8, 2.317, 10.303], [7.046, 6.947, 10.588], [1.92, 6.02, 6.42], [4.563, 8.34, 8.054], [9.647, 6.733, 10.704], [1.916, 9.595, 5.171], [3.668, 4.135, 11.774], [0.292, 7.362, 5.046], [4.22, 8.234, 11.223], [4.905, 3.071, 11.881], [8.717, 0.44, 5.747], [3.476, 9.358, 5.621], [0.119, 4.393, 5.464], [10.071, 3.192, 6.458], [0.224, 6.605, 11.905], [9.642, 1.796, 5.746], [0.574, 0.648, 8.246], [3.127, 9.3, 11.756], [6.28, 3.623, 12.396], [4.554, 1.69, 12.624], [8.234, 5.179, 7.36], [8.061, 9.196, 11.607], [5.866, 0.78, 7.249], [6.15, 6.066, 22.366], [2.684, 5.819, 20.176], [4.401, 7.179, 22.074], [1.209, 5.831, 15.17], [6.149, 4.693, 23.838], [4.451, 4.416, 19.689], [0.903, 3.402, 23.466], [6.15, 5.85, 20.213], [2.652, 4.693, 23.836], [4.437, 5.812, 18.25], [7.902, 8.652, 23.461], [2.59, 1.838, 18.626], [0.904, 9.907, 21.879], [9.657, 5.62, 20.201], [5.931, 1.667, 18.387], [2.619, 0.55, 20.244], [2.65, 6.066, 22.363], [2.651, 9.943, 23.838], [9.651, 0.819, 22.362], [9.651, 4.695, 23.838], [2.652, 2.252, 23.892], [6.152, 7.502, 23.89], [0.892, 9.52, 19.843], [0.903, 4.657, 21.882], [9.7, 7.072, 18.206], [0.736, 2.868, 18.689], [2.643, 8.488, 19.871], [8.169, 8.61, 17.894], [7.702, 2.069, 14.622], [7.9, 4.657, 21.883], [7.902, 3.402, 23.465], [9.683, 8.407, 19.903], [9.651, 2.254, 23.89], [2.65, 7.502, 23.888], [4.401, 1.931, 22.075], [9.651, 7.505, 23.889], [2.704, 3.344, 20.04], [5.412, 8.322, 15.678], [2.505, 6.562, 16.382], [7.9, 9.907, 21.878], [6.221, 8.613, 19.843], [7.99, 0.724, 18.412], [4.382, 8.453, 17.985], [0.762, 0.38, 18.38], [7.901, 7.182, 22.074], [7.98, 5.915, 18.159], [4.28, 2.93, 18.193], [4.377, 9.626, 19.758], [9.693, 0.568, 20.221], [6.253, 3.327, 19.663], [7.971, 9.687, 19.733], [6.151, 0.816, 22.365], [2.007, 1.266, 16.64], [7.496, 6.977, 13.048], [9.65, 9.945, 23.831], [0.902, 8.652, 23.462], [4.401, 9.904, 21.88], [0.903, 1.934, 22.075], [7.799, 4.674, 19.774], [1.031, 4.577, 19.818], [4.402, 4.655, 21.88], [6.152, 2.252, 23.891], [6.152, 9.943, 23.836], [4.402, 8.65, 23.464], [6.88, 2.98, 17.004], [7.901, 1.933, 22.074], [2.651, 0.816, 22.366], [8.51, 6.748, 14.717], [0.901, 7.182, 22.073], [2.767, 7.02, 18.251], [9.65, 6.067, 22.366], [4.402, 3.401, 23.464], [7.556, 4.729, 14.814], [0.92, 8.528, 17.87], [8.276, 10.224, 16.348], [6.721, 3.205, 15.366], [0.88, 0.2, 11.818], [6.039, 0.603, 20.163], [1.362, 10.061, 16.715], [1.382, 5.56, 11.432], [0.707, 2.06, 15.005], [4.718, 9.637, 16.257], [6.161, 0.083, 16.801], [9.602, 1.735, 16.875], [10.154, 6.229, 13.427], [2.77, 9.345, 16.141], [10.162, 2.348, 12.846], [8.28, 3.627, 12.925], [0.913, 5.933, 18.373], [4.183, 0.455, 18.234], [0.687, 4.038, 15.474], [0.133, 10.195, 15.57], [5.566, 8.556, 12.026], [9.735, 1.759, 18.555], [6.158, 7.172, 18.306], [9.987, 6.665, 16.148]]}, "run_times": ["melt and quench of 2 cells with the learned potential PET-MAD, 64 runs (168 atoms): 2,407 to 5,410 s each on 4 vCPUs (AMD EPYC, Intel Xeon).", "r²SCAN relaxation, 128 runs (168 atoms): 108 to 1,601 s each on 16 vCPUs (AMD EPYC, Intel Xeon).", "HSE06 single point, 4 runs (168 atoms): 664 to 1,218 s each on 16 vCPUs (AMD EPYC, Intel Xeon)."]}